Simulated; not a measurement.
{"property": "binding energies and charge levels of a defect pair", "host": "β-Ga₂O₃", "formula": "Ga2O3", "space_group": "C2/m", "defect": "In on a site of Ga next to Mg on a site of Ga", "symbol": "In_Ga–Mg_Ga", "method": "The defects' values and the gaps are calculated by DFT, and not measured. The main ones are the hybrid HSE06's, with PBE0's and r²SCAN's beside them where those were obtained. The program is the DFT code, a plane-wave PAW code, at 420 eV, with one mean-value k-point in each supercell. In every functional the cell is held at r²SCAN's lattice, and the host's sites and the distances between them are r²SCAN's. At each charge r²SCAN relaxed many starts in the small cell (sites, bonds made or broken, spins and random moves), and the best of those in the main cell. HSE06 then relaxed the best few at the charges that might be stable, with further starts where a carrier might settle on one atom. PBE0, whose gap is wider, relaxed HSE06's lowest states again. Charged cells have Kumagai and Oba's correction (Phys. Rev. B 89, 195205), by our own code, with the static permittivity. Band edges are the perfect crystal's in the same functional, a hybrid's from a coarse mesh plus r²SCAN's change to a fine one, and they aren't shifted to the measured gap. As a check of the size, r²SCAN's lowest structures were relaxed again in the large cell. There is no spin–orbit coupling, dispersion term or vibrational energy. Each run's spin is collinear and fixed. Open shells with no net spin were tried only on dangling bonds in a covalent crystal, or where some moments had turned over by themselves. Holes on separate anions were mostly tried only with parallel spins, so their net spin is undecided.", "known_error": "Against 60 measured levels of pairs, most of them in Si and none a deep one in an oxide, this method's HSE06 missed by 0.09 eV on average and by at most 0.42, so close levels or spins may be in the wrong order, and 14 of the 60 came out metastable or at or beyond a band's edge. Against 18 measured binding energies HSE06 missed by 0.21 eV on average and by at most 0.74, nearly always binding too strongly. Other functionals' values weren't checked against measurements. Levels in wide-gap oxides and nitrides are probably less sure, since they move with the share of exact exchange. The large cell moved about 95% of r²SCAN's levels and bindings by 0.09 eV or less, though it tends to move a layered host's further. Searching 61 defects again, with three times the random moves, found a lower state in HSE06 for 5 of them, by 0.2 to 0.5 eV, and at 7 of 183 stable charges.", "definitions": "The two parts are nearest neighbours of their kinds of site, and an interstitial lies beside its partner or on an atom beside it. A binding energy is the separate parts' energy less the pair's, so it's positive where they attract. At a fixed charge the parts share it in the cheapest way that their counted states allow, which may leave a hole (h⁺) or an electron (e⁻) to the crystal. At a given Fermi level each has its own stable charge, and electrons come and go at that level. A neutral defect is the lowest of its neutral state and its charged ones with their carriers given to the crystal, at the band's edge or self-trapped. Each charge has the lowest sites, shape and spin that were found for it, so a level may join states on unlike sites. Levels are thermodynamic. Stable charges, structures and unlabelled values are HSE06's. A level at or just beyond an edge is of a localised state, and may lie inside the real gap, above all where HSE06's is too narrow. Another functional's values are for the same charges, from its own valence band, and may lie outside its own gap. They're left out where no such state was obtained in it, or its lowest isn't counted. A state isn't counted if a carrier has over 30% of its weight spread on the far half of the atoms, so shallow, hydrogen-like levels are missing, and such a donor or acceptor shows as charged across the gap. Nor is one in which the host breaks down at an extreme charge, by joining its anions with more holes than the parts bring or by further atoms leaving their sites, though most that have a milder charge's shape do count, as do most pairs with v_O at +2. Such states weren't searched in full. A state's energy is its cell's less the perfect cell's, with its electrons exchanged at the valence band's top and no reservoir for its atoms. Its nearest atoms are in Å from its middle. An atom's moment is the spin in its share of the cell, which can be a neighbour's dangling bond's. A small v is a vacancy.", "band_gap_eV": {"HSE06": 4.18, "PBE0": 4.9, "r2SCAN": 3.03}, "binding_energies": {"at_fixed_charge": [{"reaction": "In_Ga(0) + Mg_Ga(+1) → In_Ga–Mg_Ga(+1)", "binding_eV": {"HSE06": 0.11, "PBE0": 0.12}}, {"reaction": "In_Ga(0) + Mg_Ga(0) → In_Ga–Mg_Ga(0)", "binding_eV": {"HSE06": 0.01, "PBE0": 0.01, "r2SCAN": -0.01, "r2SCAN_in_the_large_cell": 0.0}}, {"reaction": "In_Ga(0) + Mg_Ga(-1) → In_Ga–Mg_Ga(-1)", "binding_eV": {"HSE06": 0.0, "PBE0": 0.0, "r2SCAN": 0.0, "r2SCAN_in_the_large_cell": -0.01}}], "by_fermi_level_in_HSE06": [{"fermi_level": "the host's own trapped hole's", "reaction": "In_Ga(0) + Mg_Ga(+1) → In_Ga–Mg_Ga(+1)", "binding_eV": {"HSE06": 0.11}}, {"fermi_level": "mid-gap", "reaction": "In_Ga(0) + Mg_Ga(-1) → In_Ga–Mg_Ga(-1)", "binding_eV": {"HSE06": 0.0}}, {"fermi_level": "the conduction band's bottom", "reaction": "In_Ga(0) + Mg_Ga(-1) → In_Ga–Mg_Ga(-1)", "binding_eV": {"HSE06": 0.0}}], "between_neutral_defects_in_HSE06": {"binding_eV": {"HSE06": 0.01}, "with_their_carriers_in_the_crystal": []}}, "stable_charges_in_HSE06": [1, 0, -1], "charge_transition_levels": [{"transition": "(+1/0)", "above_valence_band_eV": {"HSE06": 0.49, "PBE0": 0.88}, "below_conduction_band_in_HSE06_eV": 3.69}, {"transition": "(0/-1)", "above_valence_band_eV": {"HSE06": 0.8, "PBE0": 1.19, "r2SCAN": 0.23, "r2SCAN_in_the_large_cell": 0.25}, "below_conduction_band_in_HSE06_eV": 3.38}], "parts_alone": {"In_Ga": {"stable_charges_in_HSE06": [0], "charge_transition_levels": []}, "Mg_Ga": {"stable_charges_in_HSE06": [1, 0, -1], "charge_transition_levels": [{"transition": "(+1/0)", "above_valence_band_eV": {"HSE06": 0.39, "PBE0": 0.77}, "below_conduction_band_in_HSE06_eV": 3.79}, {"transition": "(0/-1)", "above_valence_band_eV": {"HSE06": 0.79, "PBE0": 1.18, "r2SCAN": 0.24, "r2SCAN_in_the_large_cell": 0.24}, "below_conduction_band_in_HSE06_eV": 3.4}]}}, "states": [{"method": "HSE06", "charge": 1, "stable_for_fermi_levels_eV": [0.0, 0.49], "net_spin_μB": 2, "structure": "One In lies on a 6-fold site of Ga, with 6 O at 2.07 to 2.20 Å. One Mg lies on a 6-fold site of Ga, with 6 O at 1.95 to 2.15 Å. Those two atoms are 3.08 Å apart. Its largest moments, in μB, are 0.88 on O and 0.87 on O.", "energy_eV": {"HSE06": 42.592}, "of_which_Kumagai_Oba_correction_eV": 0.17, "nearest_atoms": ["In -0.90 -0.77 -0.98", "Mg 0.90 0.77 0.98", "O 2.77 0.74 1.55", "O -1.06 0.86 0.49", "O 1.11 -0.88 -0.24", "O 1.01 2.37 -0.30", "O -2.94 -0.77 -1.34", "O -0.48 0.89 -2.19", "O -0.50 -2.44 -2.18", "O 0.57 2.34 2.37", "O 0.55 -0.83 2.38", "O -1.02 -2.38 0.51"], "next_state_found": {"method": "HSE06", "higher_by_eV": {"HSE06": 0.12}, "net_spin_μB": 2, "structure": "One In lies on a 6-fold site of Ga, with 6 O at 2.07 to 2.20 Å. One Mg lies on a 6-fold site of Ga, with 6 O at 2.00 to 2.13 Å. Those two atoms are 3.04 Å apart. Its largest moments, in μB, are 0.88 on O, 0.61 on O and 0.34 on O."}}, {"method": "HSE06", "charge": 0, "stable_for_fermi_levels_eV": [0.49, 0.8], "net_spin_μB": 1, "structure": "One In lies on a 6-fold site of Ga, with 6 O at 2.08 to 2.20 Å. One Mg lies on a 6-fold site of Ga, with 6 O at 1.97 to 2.16 Å. Those two atoms are 3.07 Å apart. Its largest moments, in μB, are 0.87 on O.", "energy_eV": {"HSE06": 43.084}, "of_which_Kumagai_Oba_correction_eV": 0, "nearest_atoms": ["In -0.89 -0.73 -1.02", "Mg 0.89 0.73 1.02", "O 2.80 0.81 1.47", "O 0.45 -0.81 2.26", "O -1.07 0.92 0.42", "O 1.11 -0.82 -0.31", "O -2.93 -0.73 -1.39", "O -0.49 -2.40 -2.23", "O -0.48 0.93 -2.24", "O 0.57 2.38 2.33", "O 1.01 2.40 -0.33", "O -1.04 -2.37 0.43"], "next_state_found": {"method": "HSE06", "higher_by_eV": {"HSE06": 0.07}, "net_spin_μB": 1, "structure": "One In lies on a 6-fold site of Ga, with 6 O at 2.08 to 2.21 Å. One Mg lies on a 6-fold site of Ga, with 6 O at 1.99 to 2.14 Å. Those two atoms are 3.10 Å apart. Its largest moments, in μB, are 0.67 on O and 0.26 on O."}}, {"method": "HSE06", "charge": -1, "stable_for_fermi_levels_eV": [0.8, 4.18], "net_spin_μB": 0, "structure": "One In lies on a 6-fold site of Ga, with 6 O at 2.09 to 2.21 Å. One Mg lies on a 6-fold site of Ga, with 6 O at 1.99 to 2.17 Å. Those two atoms are 3.14 Å apart.", "energy_eV": {"HSE06": 43.884}, "of_which_Kumagai_Oba_correction_eV": 0.123, "nearest_atoms": ["In -0.87 -0.76 -1.06", "Mg 0.87 0.76 1.06", "O 2.83 0.75 1.41", "O 0.47 2.36 2.24", "O 0.45 -0.85 2.24", "O -1.08 0.86 0.35", "O -2.92 -0.78 -1.43", "O -0.46 0.89 -2.29", "O -0.49 -2.44 -2.28", "O 1.12 -0.85 -0.33", "O 1.01 2.36 -0.39", "O -1.03 -2.41 0.40"]}], "search": {"charges_tried": [-3, -2, -1, 0, 1, 2], "r2SCAN_relaxations_in_the_small_cell": 314, "r2SCAN_relaxations_in_the_main_cell": 16, "HSE06_relaxations": 27}, "host_crystal": {"lattice": "relaxed in r²SCAN", "primitive_cell_Å": ["0.0000 3.0389 0.0000", "-1.3883 0.0000 5.6397", "6.1273 -1.5195 0.0024"], "atoms_Å": ["Ga 0.7000 0.0000 1.6630", "Ga 4.0390 1.5195 3.9792", "Ga 3.9246 0.0000 1.0480", "Ga 0.8144 1.5195 4.5941", "O 1.1667 0.0000 3.4363", "O 3.5723 1.5195 2.2059", "O 2.0360 0.0000 0.3591", "O 2.7030 1.5195 5.2830", "O 5.0319 0.0000 4.2674", "O -0.2929 1.5195 1.3748"], "static_permittivity_in_r2SCAN_xx_yy_zz": [10.2, 10.4, 12.2], "supercells": {"small": {"atoms": 80, "nearest_image_Å": 9.5}, "main": {"atoms": 170, "nearest_image_Å": 12.6, "matrix": [[-2, -2, -1], [-4, 1, 0], [1, -1, -2]], "k_point": [0.23, -0.188, -0.083]}, "large": {"atoms": 340, "nearest_image_Å": 16.3}}}, "notes_on_the_results": {"notes_with_values_in_HSE06_unless_they_name_another_method": ["In HSE06 the host traps a hole by itself, 0.24 eV from the band's edge, so a further one that a defect holds no more than 0.05 eV deeper isn't counted."]}, "run_times": ["search of many r²SCAN relaxations, four at a time, in the small cell, 8 runs (80 atoms): 552 to 1,774 s each on 16 vCPUs (AMD EPYC).", "r²SCAN relaxation, in the main cell, 17 runs: 52 to 212 s each on 8 vCPUs (AMD EPYC).", "HSE06 band edges, in the primitive cell (10 atoms): 16 s on 32 vCPUs (AMD EPYC).", "r²SCAN band edges, in the primitive cell, 2 runs (10 atoms): 4 to 44 s each on 32 vCPUs (AMD EPYC).", "HSE06 relaxation, in the main cell, 28 runs: 7 to 24 s each on one H100.", "r²SCAN relaxation, in the large cell: 58 s on 32 vCPUs (AMD EPYC).", "r²SCAN relaxation, in the large cell, 4 runs: 7 to 13 s each on one H100.", "PBE0 relaxation, in the main cell, 5 runs: 6 to 11 s each on one H100.", "PBE0 band edges, in the primitive cell (10 atoms): 13 s on 32 vCPUs (AMD EPYC)."]}